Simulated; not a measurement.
{"formula": "Mg3Pd4Al7", "space_group": "C2/m", "property": "optical response and colour of a metal", "method": {"name": "r²SCAN", "program": "dft", "known_error": "In our tests on 21 metals, its reflectance near 633 nm missed the measured one by 4 percentage points in the median, but by 19 to 28 in copper, TiN and AuAl₂, and in an earlier test by 38 in VN."}, "notes": ["The spectrum is that of independent particles, without local fields or spin–orbit coupling. The free electrons' damping isn't calculated, but taken as 0.1 eV. The transitions between bands are smeared by 0.1 eV, and their lifetimes, which would smooth peaks and dips, are left out.", "A reflectance is a flat surface's at normal incidence, and the colour is that of its mirror reflection in daylight. They and ε are means over polarisations. The film is free-standing and has that mean ε, and the sunlight is AM1.5G. The sphere is far smaller than the wavelength, and a value for a range is a mean over photon energy.", "The lowest plasmon is taken as the first energy at which ε₁ rises through zero with an ε₂ under 2, or under 5 if that zero is sharp. The strongest peak of energy loss can lie far higher. Over 8 eV ε₁ often grazes zero, so the plasmon can be many eV wide, and another zero could have counted. Its energy hasn't been tested against measurement."], "structure": {"cell": {"a": 14.317, "b": 4.134, "c": 9.225, "beta": 119.53}, "sites": [["Mg", "2a", 0, 0, 0], ["Mg", "4i", 0.3172, 0, 0.3153], ["Pd", "4i", 0.114, 0, 0.8153], ["Pd", "4i", 0.3194, 0, 0.7177], ["Al", "2c", 0, 0, 0.5], ["Al", "4i", 0.1573, 0, 0.4155], ["Al", "4i", 0.318, 0, 0.9877], ["Al", "4i", 0.4918, 0, 0.7142]], "relaxed_in": "r²SCAN", "starting_structure": "a calculated one from the Alexandria database"}, "values": {"unscreened_plasma_energy_of_free_electrons_eV": 4.92, "least_unscreened_plasma_energy_over_polarisations_eV": 3.87, "polarisation_of_plasmon_and_onset": "in the direction in which the crystal conducts best", "lowest_plasmon_eV": 15.67, "interband_onset_eV": null, "reflectance_percent": {"450 nm": 66, "550 nm": 68, "633 nm": 70, "650 nm": 70}, "permittivity_at_633_nm": {"ε1": -14, "ε2": 22}, "interband_ε2": {"0.5 eV": 117, "0.75 eV": 76, "1 eV": 48, "1.25 eV": 38, "1.5 eV": 31, "2 eV": 21, "3 eV": 10, "5 eV": 4.6}, "plasmonic_quality_−ε1/ε2_at_633_nm": 0.64, "colour_CIELAB": {"L*": 86, "a*": 1, "b*": 2, "C*": 2}, "sunlight_absorbed_by_an_opaque_piece_percent": 28, "daylight_through_a_10_nm_film_percent": 20, "width_of_hyperbolic_range_eV": 0.0, "absorption_of_a_small_sphere_in_water_um2_per_um3": {"400 to 700 nm": 14, "700 to 1350 nm": 3.3}, "mean_interband_ε2_from_800_to_2500_nm": 58}, "ground_state": {"method": "r²SCAN", "program": "dft", "energy_above_hull_meV_per_atom": 91, "magnetic_order": "none"}, "notes_on_the_results": {"notes": ["The free electrons' plasma energy is 4.92 eV (6.1 along b, 4.5 at 58° from a and 3.9 at 29° from c). The plasmon is given for light polarised in the direction in which the crystal conducts best. With the transitions between bands, the lowest plasmon lies at 15.67 eV, where that polarisation's ε₁ rises through zero and ε₂, with the free electrons' part, is 0.67.", "For light polarised in the direction in which the crystal conducts best, the ε₂ of the transitions between bands is already over 1 at 0.3 eV, the lowest energy that is looked at, so no onset is given. A clear window, in which it stays under 1 just above the plasmon, is looked for only where the plasmon lies under 5 eV.", "The absorption of a small sphere of it in water has no strong, clear peak between 0.5 and 5 eV, but rises to 115 μm² per μm³ by 5 eV. The sphere's plasmon needs ε₁ near −3.5 and a small ε₂."]}, "run_times": {"this_property": ["r²SCAN single point with independent-particle optics (14 atoms, 288 k-points, 155 bands, k·p interpolation between the k-points): 52 s on 16 vCPUs (Intel Xeon)."]}}